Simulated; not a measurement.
{"formula": "Sb2Se3", "space_group": "P2_1/m", "property": "surface energy and band edges", "of": {"face": "(0 0 1)", "terminations": ["half a plane of Se, with Se at 0.83 Å and Sb at 1.96 Å beneath it as cut", "half a plane of Se, with Sb at 1.91 Å beneath it as cut"]}, "method": {"name": "r²SCAN+rVV10 on a slab", "program": "dft"}, "notes": ["The cut leaves half of one plane on each side, and a face that ends in a whole plane can have very different values.", "The cut breaks 7.9 Sb–Se (2.92 Å) bonds per nm², besides 2.0 Sb–Se (3.45 Å) contacts, for the two new faces together.", "The slab's two sides differ, so its energy and stress are their means, and any pair of numbers is in the order of the terminations.", "The slab is bare and stoichiometric. A learned potential (PET-OMat) chose its cut and starting positions, from which r²SCAN+rVV10 relaxed it, with its middle held.", "The values leave out spin–orbit coupling."], "caution": "Some of these results are doubtful; see the notes after them.", "structure": {"cell": {"a": 6.317, "b": 3.997, "c": 11.278, "beta": 97.17}, "sites": [["Sb", "2e", 0.18, 0.25, 0.1252], ["Sb", "2e", 0.2367, 0.25, 0.4706], ["Se", "2e", 0.5888, 0.25, 0.3703], ["Se", "2e", 0.7721, 0.25, 0.0504], ["Se", "2e", 0.9334, 0.25, 0.7043]], "relaxed_in": "r²SCAN+rVV10", "starting_structure": "a calculated one from the Open Quantum Materials Database", "slab": {"atoms": 60, "thickness_A": 33.6, "surface_cell": {"a": 6.32, "b": 7.99, "gamma": 90.0}}}, "values": {"mean_surface_energy_J_per_m2": null, "ionisation_energy_eV": null, "electron_affinity_eV": null}, "ground_state": {"method": "r²SCAN+rVV10", "program": "dft", "energy_above_hull_meV_per_atom": 43, "magnetic_order": "none"}, "notes_on_the_results": {"notes": ["More than 3.5 Å below the face, neighbouring atoms move 0.5 Å against each other as the slab relaxes, so it may no longer be a piece of this crystal. So its figures are unreliable, and none is given as a value.", "The remaining notes are on the crystal's structure and ground state.", "The crystal's relaxation moved far from the starting structure.", "The crystal lies 43 meV per atom above another structure of this formula, a measured one (COD 1537807) in space group Pnma, whose strongest bonds, judged by their lengths, form chains.", "In r²SCAN+rVV10, a gap as narrow as this crystal's is often half the real one, or less."], "on_the_method": {"known_error": "None applies, since it gives no value."}}, "run_times": {"this_property": ["The learned potential PET-OMat, first guess at the structure, which DFT may not use (10 atoms): 8 s on 4 vCPUs (Intel Xeon).", "The learned potential PET-OMat, screening and relaxations of candidate slabs, 3 runs (at most 128 atoms): from 52 s (1 face) to 3.6 min (14 faces) on 16 vCPUs (AMD EPYC), summing to 5.5 min.", "r²SCAN+rVV10 relaxation in a fixed cell, 8 runs (cell with vacuum): from 34 s (20 atoms, 12 k-points, 11 steps) to 3.7 min (60 atoms, 12 k-points, 9 steps) on 16 vCPUs (AMD EPYC), summing to 13 min.", "r²SCAN+rVV10 single point, 15 runs: from 9 s (10 atoms, 144 k-points) to 3.4 min (60 atoms, 63 k-points, cell with vacuum) on 16 vCPUs (AMD EPYC), summing to 15 min.", "r²SCAN+rVV10 single point (20 atoms, 10 k-points, cell with vacuum): 37 s on 4 vCPUs (AMD EPYC).", "r²SCAN+rVV10 single point with band energies, 3 runs (cell with vacuum): from 44 s (30 atoms, 24 k-points, bands at 21 k-points) to 2.5 min (60 atoms, 20 k-points, bands at 16 k-points) on 16 vCPUs (AMD EPYC), summing to 4.2 min.", "r²SCAN+rVV10 single point with band energies, 2 runs (10 atoms, bands at 1 k-point): 16 s (70 k-points) and 18 s (72 k-points) on 4 vCPUs (AMD EPYC).", "HSE06 single point with band energies (10 atoms, 70 k-points, bands at 6 k-points): 49 s on 16 vCPUs (AMD EPYC).", "HSE06 single point, 2 runs (10 k-points, cell with vacuum): 19 min (20 atoms) and 50 min (30 atoms) on 16 vCPUs (AMD EPYC).", "Together these used 29 vCPU-hours.", "These runs were for 4 cuts of its faces together."]}}